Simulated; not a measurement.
{"series": "A molecule breaks one of a surface atom's bonds (the etchant: F₂; the proton's relay: none; the surface: Si(100)-(2×1), with one H on each dimer atom; the site: 1; the atom's end groups: H; the atom's bonds to the solid: 3; the reacting element: Sn; the kind of bond: one to the solid)", "what_changes": "the bond", "about": "These values are gathered from the members' own records, and the series may have further members that aren't given here. A pair of members is compared in the methods that have both. The methods disagree on it if two put it in opposite orders, each by more than any stated margin, and it's otherwise too close to tell if one is within that margin. Signs are counted likewise. A percentage is null where the mean size is within the margin. Agreement between methods doesn't show that they're right.", "quantities": [{"quantity": "the reaction energy, in eV", "methods_and_checks": [{"for": ["to *Si (a back bond)"], "about": "Plane-wave PAW DFT on slabs in VASP 6.6.1, with no zero-point terms. A learned potential proposed the structures, r²SCAN+rVV10 converged them, and any other method is a single point on those. Where 17 saddles from the same search were set against experiments, mostly for small molecules on silicon and metals, r²SCAN+rVV10's energy from the gas was off by 0.38 eV on average (70% of their mean size), and too low in 16. Against seven measured activation energies of eliminations from silanes, halodisilanes and germanes in the gas, r²SCAN+rVV10 with zero-point terms was off by 0.18 eV on average (8%), and missed our mark on the changes between like reactions (0.28 eV off, or about 100% of their mean size). On those molecules ωB97M-V (7%) and CCSD(T) (5%) met our marks. The highest step of one atom's removal didn't predict the measured activation energies of eight whole etches of Si and SiO₂, and missed our mark. Three of those, all by halogens or their atoms, had a stage for which no path to a stable product was found, and the other five were off by 0.8 eV on average (about 80%). These checks, and any counts of repeated searches, are from calculations in our DFT code, another code. The quickest 26 of 28 steps that were searched afresh in both codes had the same sort of outcome, though in one a search found only a part of the path. Their r²SCAN+rVV10 barriers and other energies differed by a mean 0.018 eV (under 2%), and by at most 0.05 eV but for two reaction energies (0.13 and 0.28 eV), whose searches probably found different products. The other 2 weren't compared. RPBE has no dispersion term, so can put a state that dispersion binds, as it does a large adsorbed molecule, far too high. The methods' agreement is therefore also counted without it."}, {"for": ["to *SiH (a dimer bond)"], "about": "Plane-wave PAW DFT on slabs in VASP 6.6.1, with no zero-point terms. A learned potential proposed the structures, r²SCAN+rVV10 converged them, and any other method is a single point on those. Where 17 saddles from the same search were set against experiments, mostly for small molecules on silicon and metals, r²SCAN+rVV10's energy from the gas was off by 0.38 eV on average (70% of their mean size), and too low in 16. Against seven measured activation energies of eliminations from silanes, halodisilanes and germanes in the gas, r²SCAN+rVV10 with zero-point terms was off by 0.18 eV on average (8%), and missed our mark on the changes between like reactions (0.28 eV off, or about 100% of their mean size). On those molecules ωB97M-V (7%) and CCSD(T) (5%) met our marks. The highest step of one atom's removal didn't predict the measured activation energies of eight whole etches of Si and SiO₂, and missed our mark. Three of those, all by halogens or their atoms, had a stage for which no path to a stable product was found, and the other five were off by 0.8 eV on average (about 80%). These checks, and any counts of repeated searches, are from calculations in our DFT code, another code. The quickest 26 of 28 steps that were searched afresh in both codes had the same sort of outcome, though in one a search found only a part of the path. Their r²SCAN+rVV10 barriers and other energies differed by a mean 0.018 eV (under 2%), and by at most 0.05 eV but for two reaction energies (0.13 and 0.28 eV), whose searches probably found different products. The other 2 weren't compared. RPBE has no dispersion term, so can put a state that dispersion binds, as it does a large adsorbed molecule, far too high. The methods' agreement is therefore also counted without it. A value “on a cluster” is a hybrid's on the slab, corrected to the named method on a cluster that is cut from it, and so isn't independent of that hybrid's."}], "members": [{"member": "to *Si (a back bond)", "note": "Its own record lists a doubt. A search for the etchant's first reaction there has a record of its own.", "r²SCAN+rVV10": -6.24, "HSE06-D3(BJ)": -5.89, "rev-vdW-DF2": -5.97, "RPBE": -5.38}, {"member": "to *SiH (a dimer bond)", "note": "Its own record lists a doubt. A search for the etchant's first reaction there has a record of its own. It's to the lowest product found. The path's own is -6.84 eV in r²SCAN+rVV10.", "r²SCAN+rVV10": -7.16, "HSE06-D3(BJ)": -6.92, "rev-vdW-DF2": -6.82, "RPBE": -6.2}], "agreement": {"margin": 0.03, "all methods but RPBE": {"on_each_member's_sign": {"agree": 2, "disagree": 0}, "on_each_pair's_order": {"agree": 1, "disagree": 0}}, "all methods": {"on_each_member's_sign": {"agree": 2, "disagree": 0}, "on_each_pair's_order": {"agree": 1, "disagree": 0}}, "HSE06-D3(BJ) against r²SCAN+rVV10": {"on_each_member's_sign": {"agree": 2, "disagree": 0}, "on_each_pair's_order": {"agree": 1, "disagree": 0}, "mean_difference": 0.295, "mean_absolute_difference_as_percent_of_the_mean_size": 4.4, "mean_absolute_difference_in_changes_between_members_as_percent_of_their_mean_size": 12.0}, "rev-vdW-DF2 against r²SCAN+rVV10": {"on_each_member's_sign": {"agree": 2, "disagree": 0}, "on_each_pair's_order": {"agree": 1, "disagree": 0}, "mean_difference": 0.305, "mean_absolute_difference_as_percent_of_the_mean_size": 4.6, "mean_absolute_difference_in_changes_between_members_as_percent_of_their_mean_size": 7.6}, "RPBE against r²SCAN+rVV10": {"on_each_member's_sign": {"agree": 2, "disagree": 0}, "on_each_pair's_order": {"agree": 1, "disagree": 0}, "mean_difference": 0.91, "mean_absolute_difference_as_percent_of_the_mean_size": 13.6, "mean_absolute_difference_in_changes_between_members_as_percent_of_their_mean_size": 10.9}}}]}